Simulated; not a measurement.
{"formula": "BP", "space_group": "F-43m", "property": "the elastic constants, and the bulk, shear and Young's moduli", "method": {"name": "small strains, starting from the crystal as relaxed in vdW-DF3-opt2", "program": "VASP 6.6.1", "run_in": "vdW-DF3-opt2", "as_run": ["VASP strained the relaxed crystal, in vdW-DF3-opt2."], "in_general": "The cell is strained slightly along each independent direction, its atoms are relaxed, and the elastic constants are read from the stresses, in the ground state's own method and magnetic order. The moduli are Hill's means for a dense polycrystal at 0 K. They say how a perfect crystal gives at first, and nothing of when it yields or breaks. Our DFT code, VASP or ABINIT gives the forces and stresses, and our own scripts fit the constants to them. Outside our DFT code they also relax the atoms, and they correct VASP's stress for its cutoff."}, "notes": ["VASP strained the relaxed crystal, in vdW-DF3-opt2."], "values": {"bulk_modulus_in_GPa": 165, "shear_modulus_in_GPa": 162, "Young's_modulus_in_GPa": 367}, "structure": {"cell": {"a": 4.537}, "sites": [["B", "4a", 0, 0, 0], ["P", "4c", 0.25, 0.25, 0.25]], "relaxed_in": "vdW-DF3-opt2", "starting_structure": "a measured one from the Crystallography Open Database"}, "notes_on_the_results": {"notes": ["Elastic constants in GPa (atoms relaxed under strains of about 1%): C₁₁ = 341, C₁₂ = 76.7, C₄₄ = 186.", "A polycrystal, by Hill's mean: bulk modulus 165 GPa, shear modulus 162 GPa, Young's modulus 367 GPa, Poisson's ratio 0.13."]}, "run_times": {"this_calculation": ["The learned potential PET-OMat, finite-difference Hessian to precondition DFT's relaxation, 2 runs (2 atoms): 9 s each on 4 vCPUs (AMD EPYC).", "VASP, vdW-DF3-opt2 relaxation in a fixed cell for the elastic constants, 2 runs (2 atoms, 9×9×9 k-mesh, 2 steps): 23 to 37 s each on 16 vCPUs (AMD EPYC).", "Together these used 17 vCPU-minutes."]}}